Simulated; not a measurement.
{"formula": "Co5PdPt6", "space_group": "Cmmm", "property": "electric field gradients and quadrupole couplings", "method": {"name": "r²SCAN", "program": "our DFT code", "known_error": "These runs use our DFT code's usual PAW data, as the ground state did."}, "notes": ["The gradients are for atoms at rest. Vzz is the tensor's principal value of largest size. A coupling is the size of eQVzz/h, for the isotope's tabulated quadrupole moment Q (Stone, IAEA, INDC(NDS)-0833, 2021). A site's number counts its element's sites in the structure's order.", "Spin–orbit coupling is left out, which can move the gradients at and beside Pt. In our tests it moved some heavy elements' by next to nothing, and Bi's in Bi₂Se₃ by over half.", "The gradients are those of the magnetic state, whose order, uneven filling of the orbitals or slight distortion can give a site a gradient or an asymmetry that the structure's symmetry forbids. Where it makes a site's atoms differ, the largest is given. An NQR line leaves out the hyperfine field of that order, which would split it.", "The remaining notes are on the crystal's structure and ground state.", "r²SCAN puts the magnetic metals Cr, Fe and Co too low in energy beside many of their compounds, so one that has been made can seem unstable, most of all where that element is among its competing phases.", "r²SCAN can give a metal moments that are too large, or that the real one lacks, and can choose the wrong order."], "caution": "Some of these results are doubtful; see the notes after them.", "values": {"sites": {"Co1": {"Vzz_1e21_V_per_m2": 2.59, "asymmetry": 0.14, "isotope": "59Co", "quadrupole_coupling_size_MHz": 26.3, "highest_NQR_line_MHz": 5.63}, "Co2": {"Vzz_1e21_V_per_m2": -4.77, "asymmetry": 0.2, "isotope": "59Co", "quadrupole_coupling_size_MHz": 48.4, "highest_NQR_line_MHz": 10.3}, "Co3": {"Vzz_1e21_V_per_m2": -4.68, "asymmetry": 0.33, "isotope": "59Co", "quadrupole_coupling_size_MHz": 47.5, "highest_NQR_line_MHz": 10.1}, "Pd": {"Vzz_1e21_V_per_m2": -2.65, "asymmetry": 0.18, "isotope": "105Pd", "quadrupole_coupling_size_MHz": 42.3, "highest_NQR_line_MHz": 12.6}, "Pt1": {"Vzz_1e21_V_per_m2": 6.69, "asymmetry": 0.45, "Vzz_axis": "along c"}, "Pt2": {"Vzz_1e21_V_per_m2": 7.88, "asymmetry": 0.11, "Vzz_axis": "at 50° to its shortest bond (to Co)"}}}, "structure": {"cell": {"a": 3.845, "b": 11.392, "c": 7.541}, "sites": [["Co", "2a", 0, 0, 0], ["Co", "4i", 0, 0.3333, 0], ["Co", "4j", 0, 0.3267, 0.5], ["Pd", "2d", 0, 0, 0.5], ["Pt", "4l", 0, 0.5, 0.2398], ["Pt", "8n", 0, 0.168, 0.2446]], "relaxed_in": "r²SCAN", "starting_structure": "a calculated one from the Alexandria database"}, "ground_state": {"method": "r²SCAN", "program": "our DFT code", "energy_above_hull_meV_per_atom": 8, "magnetic_order": "ferromagnetic"}, "notes_on_the_results": {"notes": ["By Löwdin's projections in our DFT code, Pt1's d orbitals hold 9.04 electrons, and dxy + dx²−y² − (dxz + dyz)/2 − dz² is −0.06, with z along the axis of Vzz; Pt2's d orbitals hold 9.04 electrons, and dxy + dx²−y² − (dxz + dyz)/2 − dz² is −0.06, with z along the axis of Vzz. These counts move charge from anions to cations, so they compare only between sites with like neighbours, and to about 0.03 electron. A positive imbalance makes Vzz more positive, but uneven p orbitals, which aren't counted, often outweigh it.", "The gradient at Pd, Pt1 and Pt2 is what is left of large parts that cancel. In our repeats of gradients over 0.3 × 10²¹ V/m² that passed our other checks, our DFT code's and VASP's sizes differed by over a quarter at 3 of 36 sites of Pd.", "At Co1, Co2, Co3 and Pd, a coarser mesh of k-points may change the gradient by up to a quarter, or by 0.04 × 10²¹ V/m² where it is small.", "We haven't compared a gradient at Pt1 and Pt2 with measurement, so the known error doesn't cover it."]}, "run_times": {"this_property": ["Our DFT code, r²SCAN single point with electric field gradients (12 atoms, 1,152 k-points, spin-polarised): 65 s on 16 vCPUs (Intel Xeon).", "Our DFT code, r²SCAN single point with electric field gradients on a coarser k-mesh as a check (12 atoms, 540 k-points, spin-polarised): 2.0 min on 16 vCPUs (Intel Xeon).", "Our DFT code, r²SCAN single point, with its SCF unconverged (12 atoms, 600 k-points, spin-polarised): 3.5 min on 16 vCPUs (AMD EPYC).", "Our DFT code, r²SCAN single point (12 atoms, 600 k-points, spin-polarised): 3.3 min on 32 vCPUs (AMD EPYC).", "Together these used 3.5 vCPU-hours."]}}